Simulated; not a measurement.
{"formula": "Ti2Pt2InBi", "space_group": "I-42d", "property": "phonon spectrum", "method": {"name": "harmonic phonons by finite displacements in r²SCAN", "program": "The DFT code for the forces and phonopy 4.13 for the interpolation, with our own scripts for the force constants and sums", "known_error": "In our tests of r²SCAN on insulators without moments, the highest optical frequency at Γ, without any longitudinal shift, was typically 1.3% from the measured one (91 crystals) and the entropy at 298 K 1.2% (62), with nine in ten within about 6 and 4%, but one soft polar mode was 30% too low."}, "notes": ["The force constants are from frozen waves at 4 distinct wavevectors, on a superlattice that is at least 12 Å across.", "The LO–TO splitting is from Born charges and ε∞ found by perturbation theory with r²SCAN.", "The optical frequencies at Γ are without the shift of the longitudinal modes.", "The sums over the modes are given whether or not the crystal survives to each temperature, and leave out anharmonicity and thermal expansion.", "An instability between the calculated wavevectors could be missed, as could a weak one to a uniform strain.", "The Debye temperature is that of a Debye spectrum with the same mean frequency, and can lie far from the usual one, which rests on the sound waves.", "The dispersion's lines are in the reciprocal axes of the conventional cell, and run from Γ up to the wave that doubles the primitive cell. A point with * is interpolated, which is least sure for the lowest branches, and can make a real mode imaginary. At ζ = 0 the longitudinal modes have their shift for that direction.", "Wavevectors q are in the reciprocal axes of the conventional cell.", "The vibrations are calculated without spin–orbit coupling, which can shift them with such heavy atoms.", "The remaining notes are on the crystal's structure and ground state.", "In an intermetallic compound, boride, carbide or silicide of a transition metal, the gap in r²SCAN can be too wide as well as too narrow."], "values": {"has_imaginary_modes": false, "highest_frequency_cm-1": 256, "optical_frequencies_at_gamma_cm-1": [68, 68, 71, 71, 83, 85, 114, 114, 118, 126, 126, 139, 147, 147, 156, 160, 160, 168, 168, 171, 180, 200, 200, 206, 223, 223, 227, 227, 236, 236, 242, 250, 250], "highest_longitudinal_frequency_at_gamma_cm-1": 253, "frequencies_at_zone_boundary_cm-1": {"q = (0, 0, 1)": [49, 49, 51, 51, 70, 70, 71, 71, 96, 96, 114, 114, 139, 139, 145, 145, 149, 149, 162, 162, 165, 165, 167, 167, 214, 214, 216, 216, 225, 225, 236, 236, 236, 236, 244, 244], "q = (1/2, 0, 1/2)": [54, 54, 58, 60, 70, 73, 78, 82, 100, 101, 114, 114, 129, 131, 144, 146, 151, 157, 160, 164, 168, 169, 175, 178, 201, 207, 212, 214, 222, 222, 225, 230, 240, 243, 248, 253], "q = (1/2, 1/2, 0)": [63, 63, 67, 67, 68, 68, 73, 73, 109, 109, 117, 117, 141, 141, 150, 150, 154, 154, 166, 166, 170, 170, 176, 176, 198, 198, 203, 203, 210, 210, 230, 230, 245, 245, 256, 256]}, "dispersion_cm-1": {"(ζ, 0, 0)": {"ζ = 0": [0, 0, 0, 68, 68, 71, 71, 83, 85, 114, 114, 118, 126, 126, 139, 147, 147, 156, 160, 160, 168, 171, 172, 180, 200, 206, 216, 223, 223, 227, 227, 236, 237, 242, 250, 253], "ζ = 1/2*": [50, 51, 64, 65, 69, 71, 72, 85, 97, 108, 108, 115, 125, 140, 141, 146, 152, 158, 158, 166, 167, 170, 174, 178, 201, 203, 216, 218, 219, 223, 226, 235, 235, 244, 247, 252], "ζ = 1": [49, 49, 51, 51, 70, 70, 71, 71, 96, 96, 114, 114, 139, 139, 145, 145, 149, 149, 162, 162, 165, 165, 167, 167, 214, 214, 216, 216, 225, 225, 236, 236, 236, 236, 244, 244]}, "(ζ, ζ, 0)": {"ζ = 0": [0, 0, 0, 68, 68, 71, 71, 83, 85, 114, 114, 118, 126, 126, 139, 147, 147, 156, 160, 160, 168, 171, 172, 180, 200, 206, 216, 223, 223, 227, 227, 236, 237, 242, 250, 253], "ζ = 1/4*": [35, 40, 68, 70, 72, 75, 76, 78, 79, 114, 114, 117, 128, 134, 135, 150, 153, 156, 163, 168, 169, 169, 172, 178, 197, 211, 215, 215, 216, 216, 222, 234, 235, 249, 252, 255], "ζ = 1/2": [63, 63, 67, 67, 68, 68, 73, 73, 109, 109, 117, 117, 141, 141, 150, 150, 154, 154, 166, 166, 170, 170, 176, 176, 198, 198, 203, 203, 210, 210, 230, 230, 245, 245, 256, 256]}, "(0, 0, ζ)": {"ζ = 0": [0, 0, 0, 68, 68, 71, 71, 83, 85, 114, 114, 118, 126, 126, 139, 147, 147, 157, 160, 160, 168, 168, 171, 186, 200, 200, 222, 223, 223, 227, 227, 236, 236, 242, 250, 250], "ζ = 1/2*": [28, 28, 53, 63, 63, 71, 71, 77, 78, 114, 114, 117, 131, 133, 140, 148, 148, 152, 161, 161, 165, 168, 168, 178, 205, 205, 221, 222, 222, 228, 232, 235, 235, 240, 248, 248], "ζ = 1": [49, 49, 51, 51, 70, 70, 71, 71, 96, 96, 114, 114, 139, 139, 145, 145, 149, 149, 162, 162, 165, 165, 167, 167, 214, 214, 216, 216, 225, 225, 236, 236, 236, 236, 244, 244]}}, "density_of_states": {"bin_width_cm-1": 20, "percent_of_modes": [0, 1, 5, 16, 2, 9, 6, 11, 16, 1, 13, 11, 9]}, "mean_frequency_cm-1": 154, "mean_frequency_by_element_cm-1": {"Ti": 214, "Pt": 118, "In": 146, "Bi": 112}, "debye_temperature_of_the_mean_frequency_K": 295, "widest_gap_cm-1": 10, "branch_groups": [{"branches": 12, "range_cm-1": [0, 118], "kinetic_energy_percent": {"Pt": 50, "Bi": 29, "In": 17}}, {"branches": 12, "range_cm-1": [125, 186], "kinetic_energy_percent": {"Pt": 45, "In": 26, "Bi": 19}}, {"branches": 12, "range_cm-1": [196, 256], "kinetic_energy_percent": {"Ti": 87}}], "zero_point_energy_meV_per_atom": 28.6, "vibrational_free_energy_meV_per_atom": {"50 K": 28, "100 K": 24, "200 K": 3, "298 K": -29, "600 K": -170, "1000 K": -417}, "vibrational_entropy_J_per_K_mol_atoms": {"50 K": 4.2, "100 K": 12.8, "200 K": 26.5, "298 K": 35.7, "600 K": 52.7, "1000 K": 65.3}, "isochoric_heat_capacity_J_per_K_mol_atoms": {"50 K": 8.0, "100 K": 16.7, "200 K": 22.3, "298 K": 23.7, "600 K": 24.6, "1000 K": 24.8}, "isochoric_specific_heat_at_298_K_J_per_g_K": 0.175, "mean_on_site_force_constant_N_per_m": {"Ti": 134, "Pt": 186, "In": 162, "Bi": 183}, "rms_displacement_along_one_axis_at_298_K_Å": {"Ti": 0.073, "Pt": 0.073, "In": 0.077, "Bi": 0.074}, "rms_displacement_along_one_axis_at_0_K_Å": {"Ti": 0.042, "Pt": 0.03, "In": 0.035, "Bi": 0.03}, "rms_displacement_by_axis_at_298_K_Å": {"Ti": {"c": 0.073, "perpendicular to c": 0.074}, "Pt": {"c": 0.073, "perpendicular to c": 0.073}, "In": {"c": 0.075, "perpendicular to c": 0.078}, "Bi": {"c": 0.075, "perpendicular to c": 0.073}}}, "structure": {"cell": {"a": 6.258, "c": 12.563}, "sites": [["Ti", "8c", 0, 0, 0.2436], ["Pt", "8d", 0.2442, 0.25, 0.125], ["In", "4a", 0, 0, 0], ["Bi", "4b", 0, 0, 0.5]], "relaxed_in": "r²SCAN", "starting_structure": "a calculated one from the Open Quantum Materials Database"}, "ground_state": {"method": "r²SCAN", "program": "dft", "energy_above_hull_meV_per_atom": 0, "magnetic_order": "none"}, "notes_on_the_results": {"notes": ["The zone's boundary is listed only where a wave doubles the cell. The softest mode there has 50% of its kinetic energy on Pt, 30% on Bi and 14% on In, and moves the atoms mostly perpendicular to c."]}, "run_times": {"this_property": ["r²SCAN single point (12 atoms, 256 k-points): 52 s on 4 vCPUs (Intel Xeon).", "r²SCAN single point, 45 runs: from 32 s (12 atoms, 256 k-points) to 3.0 min (24 atoms, 128 k-points) on 16 vCPUs, summing to 71 min.", "r²SCAN DFPT permittivity and Born charges with their ground state (12 atoms, 5×5×5 k-mesh, further k-points of its own for the field's response): 22 s on 16 vCPUs (AMD EPYC).", "phonopy, phonon spectrum and thermal properties from given force constants (12 atoms): 7 s on 4 vCPUs (Intel Xeon).", "phonopy, phonon density of states from given force constants (12 atoms): 3 s on 4 vCPUs (Intel Xeon).", "phonopy, phonon dispersion from given force constants (12 atoms): 1 s on 4 vCPUs (Intel Xeon).", "Together these used 19 vCPU-hours."]}}